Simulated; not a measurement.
{"step": "SiH3SiH* → SiH3* + SiH*", "face": "hexagonal MoSi₂(10-11)", "about": "Part of a network of reactions for the thermal atomic layer deposition of MoSi2 on itself. The slab was cut from the crystal at rev-vdW-DF2's lattice (a = 4.612, c = 6.600 Å), and is 6.8 Å thick, with its lowest 45% of atoms held and Si outermost. In rev-vdW-DF2 it had the lowest surface energy, by only 0.7%, of 24 endings of 6 low-index faces that aren't polar, each in its smallest cell, at chemical potentials midway between those of the film's equilibria with its two neighbouring solids. In rev-vdW-DF2's tests of this slab with Cl, CO and an adatom, a finer k-mesh than the energies' moved an energy of adsorption by up to 0.02 eV (1.5%), a wider cell (where the site was the same) by 0.02 eV (1.3%), and more held layers by 0.03 eV (2.0%), where the percentages are of those energies' mean size. The solid MoSi2 of a cycle's reactions is the usual form, against which this one's static energy is +0.028 eV an atom in rev-vdW-DF2. The film is taken to be this form of the crystal, though it may grow in another, or be amorphous.", "method": "Plane-wave PAW DFT in our DFT code. rev-vdW-DF2 made the structures and vibrations, from starts that learned potentials proposed, and r²SCAN+rVV10, optB88-vdW and RPBE are single points on those structures. optB88-vdW is close kin to rev-vdW-DF2, so their agreement shows little, and RPBE has no dispersion, so it binds large fragments too weakly. A star marks what is adsorbed. Each fragment is alone in its cell on a clean face, where a film that grows is crowded and rough. Energies are electronic, with no zero-point energy unless they say so. The slab is Mo18Si42, with its lowest 27 atoms held, in a cell of 1.07 nm² by 25 Å, with a dipole correction. Its k-mesh is 2×2 shifted for structures and 3×3 for energies, which are extrapolated from a Gaussian smearing of 0.2 eV. Each energy had a search for lower electronic states. rev-vdW-DF2's also tested for a magnet, and the other methods have spin only where it found one. Wavenumbers are with the slab held still, so by the reduced mass the stretch of a bond to one of its atoms is too low, by up to about half where that atom is much the lighter. Reactants and products are each at their lowest found, and apart, from runs that aren't among those timed here. Atoms count as bonded within 1.22 times the sum of their covalent radii plus 0.1 Å, and hollows of different stacking aren't told apart.", "search": "The learned potential PET-MAD began 18 scans and 40 guesses with the bonds half made, and refined the lowest, which it also tried at 24 other places. Another learned potential climbed from 32 copies of the lowest tops. DFT tried 3 of the lowest paths, and a lower one may exist. Moves between sites and conformers are taken to be faster than the step. One calculator jumped between all these structures, which is the likely cause of any warning on its trajectory's energy.", "known_errors": ["Against 15 barriers of small molecules on Ru, Rh, Ir and NiAl, derived from measurements (three are those of functionals that match molecular beams, one of them RPBE), the mean absolute error was 0.41 eV (46% of the mean size) in rev-vdW-DF2, 0.50 (55%) in r²SCAN+rVV10, 0.35 (39%) in optB88-vdW and 0.16 (18%) in RPBE. On average rev-vdW-DF2 put the 7 from the gas 0.56 eV (77%) too low, the 5 splittings on the surface 0.29 eV (31%) too low and the 3 recombinations 0.28 eV (22%) too high. In rev-vdW-DF2, 29 differences between them of over 0.2 eV (0.87 on average) were 58% off, and 86% had the right sign. So rev-vdW-DF2 missed our pass mark (0.2 eV and 25%, with differences under 50% off and 85% right in sign). RPBE met it. Trends between faces are barely tested. No measured case had a halogen, a precursor or a large ligand, or was on Mo or a silicide.", "A random 162 steps were searched again on PET-MAD alone, about three times as hard and from another seed. In rev-vdW-DF2 its top was over 0.1 eV lower (about 14% of a typical barrier) in 24, and that much higher in 11. Only 10 of the lower ones were converged saddles that lead to the products, and those were at most 0.5 eV lower.", "As a test of the program alone, VASP made r²SCAN+rVV10 single points on the same structures for 1099 steps of smaller fragments without spin. Its barriers differed from our DFT code's by a mean 0.004 eV (0.6% of their mean size), and by at most 0.03."], "outcome": "The top is a saddle that was converged on DFT's forces, with a negative curvature along its mode. DFT relaxations from its two sides gave the structures before and after it. Those could stop at 0.05 eV/Å, so either may be a shelf and no true minimum.", "top_above_the_reactants_eV": {"rev-vdW-DF2": 0.54, "r²SCAN+rVV10": 0.71, "optB88-vdW": 0.44, "RPBE": 0.38, "range": "0.33 eV, 64% of their mean size (0.27 eV without RPBE)"}, "reaction_energy_eV": {"rev-vdW-DF2": -0.45, "r²SCAN+rVV10": -0.34, "optB88-vdW": -0.51, "RPBE": -0.54, "range": "0.20 eV, 43% of their mean size (0.17 eV without RPBE)", "signs": "agree"}, "rates": {"about": "By transition-state theory, at kT/h over the highest in free energy of the top and the two sides, with no tunnelling, diffusion or count of equivalent paths. Where two fragments meet, a constant is per site, and is to be multiplied by both coverages. The adsorbate's atoms vibrate harmonically on a rigid slab, with imaginary modes and those under 50 cm⁻¹ raised to that, which understates the entropy of what is loosely bound.", "°C": [200, 300, 400], "forward": {"rev-vdW-DF2_zero_point_change_to_the_top_eV": 0.01, "rev-vdW-DF2_prefactor_over_the_top_at_300_°C_per_s": "1.6e+13", "log10_rate_constant_per_s": {"rev-vdW-DF2": [7.3, 8.4, 9.1], "r²SCAN+rVV10": [5.4, 6.8, 7.8], "optB88-vdW": [8.3, 9.2, 9.8], "RPBE": [9.0, 9.8, 10.3], "range": [3.6, 3.0, 2.5], "range_without_RPBE": [2.9, 2.4, 2.0]}}, "backward": {"rev-vdW-DF2_zero_point_change_to_the_top_eV": 0.02, "rev-vdW-DF2_prefactor_over_the_top_at_300_°C_per_s": "3.1e+12", "log10_rate_constant_per_s": {"rev-vdW-DF2": [1.8, 3.7, 5.0], "r²SCAN+rVV10": [1.0, 3.1, 4.5], "optB88-vdW": [2.1, 3.9, 5.2], "RPBE": [2.5, 4.3, 5.5], "range": [1.5, 1.2, 1.0], "range_without_RPBE": [1.1, 0.8, 0.7]}}}, "in_rev-vdW-DF2": {"apart": {"SiH3SiH*": "Si to 1 Mo and 2 Si; Si to 2 Mo and 1 Si; H to 1 Mo (×2)", "SiH3*": "Si to 1 Mo and 1 Si; H to 1 Mo", "SiH*": "Si to 2 Mo and 3 Si"}, "along_the_path": {"before": {"eV_against_the_top_on_the_structures_mesh": -0.06, "parting_Si1–Si3_Å": 2.85, "bonded": "Si to 2 Mo and 2 Si; Si to 1 Mo and 2 Si"}, "top": {"eV_against_the_top_on_the_structures_mesh": 0.0, "parting_Si1–Si3_Å": 3.05, "bonded": "Si to 2 Mo and 2 Si; Si to 1 Mo and 2 Si"}, "after": {"eV_against_the_top_on_the_structures_mesh": -0.73, "parting_Si1–Si3_Å": 3.82, "bonded": "Si to 2 Mo and 3 Si; Si to 1 Si"}}, "at_the_top": {"bonds_to_the_slab_Å": {"Si1–Si(s)": [2.35, 2.52], "Si1–Mo(s)": [2.59, 2.65], "Si3–Si(s)": [2.54, 2.79], "Si3–Mo(s)": [3.07]}, "own_bonds_Å": {"Si1–H2": 1.5, "Si3–H4": 1.51, "Si3–H5": 1.5, "Si3–H6": 1.5}, "bader_charge_e": -0.0, "bader_charges_e": {"Si1": 0.61, "H2": -0.61, "Si3": 1.88, "H4": -0.62, "H5": -0.63, "H6": -0.63}, "work_function_eV": {"clean": 5.07, "with_it": 4.88}, "d_band_centre_of_the_bonded_atoms_when_clean_eV": -0.19, "largest_move_of_a_slab_atom_Å": 0.28, "wavenumbers_cm-1": "79i 141 188 203 225 297 313 380 429 550 602 809 854 913 2038 2095 2110 2122", "structure_Å": "Si1 0.00 0.00 0.44; H2 0.28 -0.12 1.91; Si3 1.55 2.35 1.61; H4 2.13 1.12 2.27; H5 0.27 2.61 2.36; H6 2.50 3.47 1.87; Mo(s) 1.37 -0.59 -1.67; Mo(s) 0.03 2.19 -1.05; Si(s) -0.83 -1.97 -0.54; Si(s) -2.35 0.81 0.02; Si(s) 2.53 1.54 -0.58; Si(s) 0.95 4.52 -0.03"}}, "doubts": ["Some of these results are doubtful; see the notes after them."], "notes_on_the_results": {"doubts": ["SiH3SiH* moves an atom of the slab by 1.26 Å, so it doesn't simply lie on the face as that was cut."]}, "run_times": ["a search for a fragment's poses with the learned potential PET-MAD (66 atoms): 190 s on 16 vCPUs (Intel Xeon).", "a search for a step's saddles with the learned potential PET-MAD (66 atoms): 667 s on 16 vCPUs (AMD EPYC).", "rev-vdW-DF2 search for a saddle and its ends in our DFT code, with the learned potential PET-MAD choosing the steps, 2 runs (66 atoms): 248 to 330 s each on 16 vCPUs (AMD EPYC, Intel Xeon).", "rev-vdW-DF2 relaxation of a slab in our DFT code (60 atoms): 35 s on 16 vCPUs (Intel Xeon).", "rev-vdW-DF2 single point on a slab in our DFT code, with a search for lower electronic states, 3 runs (60 to 66 atoms): 21 to 159 s each on 16 vCPUs (AMD EPYC, Intel Xeon).", "r²SCAN+rVV10 single point on a slab in our DFT code, with a search for lower electronic states, 2 runs (60 to 66 atoms): 70 to 94 s each on 16 vCPUs (AMD EPYC, Intel Xeon).", "optB88-vdW single point on a slab in our DFT code, with a search for lower electronic states, 2 runs (60 to 66 atoms): 38 to 53 s each on 16 vCPUs (Intel Xeon).", "RPBE single point on a slab in our DFT code, with a search for lower electronic states, 2 runs (60 to 66 atoms): 33 to 53 s each on 16 vCPUs (Intel Xeon).", "searches for saddles and their ends with a learned potential, and not DFT (66 atoms): 31 s on one shared H100.", "rev-vdW-DF2 force constants of an adsorbate by finite differences in our DFT code (66 atoms): 762 s on 16 vCPUs (Intel Xeon)."]}